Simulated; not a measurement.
{"formula": "PtS2", "space_group": "R-3m", "property": "point defect", "of": {"defect": "F on S's site"}, "method": {"name": "DD-RSH-CAM supercell at one k-point, with the atoms held where r²SCAN+rVV10 left them after a search in PBEsol, and corrected for its size", "program": "VASP 6.6.1, with our DFT code for the band gap and the permittivities, our DFT code for the step to the valence-band top, and pydefect 0.10.1 for the correction", "known_error": "Seventeen donors' levels were 0.19 eV from measured ones on average, but the six deeper than 0.1 eV were 0.4 off and the worst 1.7. Any check of this hybrid's levels against measurement, here or in the notes, used r²SCAN's step from the supercell's highest filled level to the valence-band top. None was repeated with the hybrid's own step, which is used here. That step is calculated in our DFT code, and is taken to be the same in VASP."}, "notes": ["Charges from +1 to −3 were calculated, in a supercell of 48 atoms whose images lie 10.2 Å apart. There, at one mean-value k-point, away from Γ, VASP relaxed 16 defect structures with PBEsol, and then, with r²SCAN+rVV10, the best at each charge that the defect held. A relaxation stops, often at its first step in the second functional, once it is predicted to gain under 4 meV more in the first or 8 meV in the second, and that gain is counted. One that runs out of steps may have up to 50 meV left. The size correction (after Kumagai and Oba) uses a static permittivity of 4.1 to 13.3 by axis.", "Only the nearest neighbours are listed, so longer bonds may be left out.", "The remaining notes are on the crystal's structure and ground state.", "The gap in r²SCAN+rVV10 is typically 20 to 30% too narrow, by our tests."], "caution": "Some of these results are doubtful; see the notes after them.", "values": {"host_band_gap_eV": 2.14, "stable_charges": null, "transition_levels": [{"charges": "+1/0", "above_valence_band_eV": 1.08, "below_conduction_band_eV": 1.06}, {"charges": "0/-2", "above_valence_band_eV": null, "below_conduction_band_eV": null}]}, "structure": {"cell": {"a": 3.523, "c": 18.561}, "sites": [["Pt", "3a", 0, 0, 0], ["S", "6c", 0, 0, 0.4005]], "relaxed_in": "r²SCAN+rVV10", "starting_structure": "a calculated one from the Alexandria database"}, "ground_state": {"method": "r²SCAN+rVV10", "program": "our DFT code", "energy_above_hull_meV_per_atom": 38, "magnetic_order": "none"}, "notes_on_the_results": {"notes": ["VASP then ran DD-RSH-CAM on five of the defect's structures and on the perfect cell, with the atoms held. Those are the states that were stable in r²SCAN or might become so, and the hybrid hasn't tested any other charge. The valence-band top is the perfect cell's highest level, moved by DD-RSH-CAM's own step from its k-point to the true top, and the gap of 2.1 eV is DD-RSH-CAM's by our DFT code. These values leave out spin–orbit coupling, which widens the ground state's gap by 0.03 eV. The step from the perfect cell's highest filled level to the valence-band top is 0.17 eV, by two DD-RSH-CAM runs in our DFT code on r²SCAN+rVV10's structures: the perfect supercell at its one k-point, and the crystal's own cell on a k-mesh. Having only one k-point shifts that level, usually downwards through the exact exchange, and counting the step from it cancels that error. DD-RSH-CAM's share of exact exchange falls from 100% at short range to 11% at long range, which is the inverse of the crystal's electronic permittivity, and is half way between at 0.4 Å. Where a band edge is made of d levels whose shell isn't full, DD-RSH-CAM's gap can be far too wide: by 1 to 3 eV in the monoxides from MnO to NiO (Liu et al., 2020, J. Phys.: Condens. Matter 32, 015502). In our tests it is 0.7 eV too wide in TiO₂, whose shell is empty, and in LiCoO₂, whose cobalt has no moment, it is 6.5 eV where HSE06 gives 4.2.", "At a charge of −1 it was run only without spin, between two states that have spin. So a lower state there may have been missed, and the level that skips it isn't settled.", "As the Fermi level rises through the gap, the defect's charge seems to go from +1 to 0, then −2. (+1/0) lies 1.08 eV above the valence-band top and 1.06 eV below the conduction-band bottom. (0/−2) isn't settled, and came out 1.84 eV above the valence-band top and 0.30 eV below the conduction-band bottom. It takes more than one electron at once, but there the charge −1 lies 0.07 eV higher, so near that a negative U isn't shown.", "Counting from the valence-band top, the study from r²SCAN+rVV10's energies, in HSE06's gap of 2.1 eV, has (+1/0) at 1.15 eV; (0/−1) at 1.76 eV. That puts (+1/0) 0.93 eV and (0/−1) 0.32 eV below HSE06's conduction-band bottom.", "At a charge of +1, it has 3 Pt at 2.28 Å, where S had 3 Pt at 2.39 Å. At a charge of 0, with one unpaired electron and 77% of the atoms' spin on one Pt and one S, it has 3 Pt at 2.18 to 2.60 Å, where S had 3 Pt at 2.39 Å, and lies 0.3 Å off the site. At a charge of −2, with one unpaired electron and 71% of the atoms' spin on one Pt and one S, it has 1 Pt at 2.04 Å, where S had 3 Pt at 2.39 Å (of which 2 Pt are now 2.85 to 2.96 Å away), and lies 0.8 Å off the site.", "At a charge of −3, DD-RSH-CAM leaves a force of 0.8 eV/Å, net of any in the perfect cell, on an atom of a localised state that misses being stable by 0.10 eV, so that state might gain up to some tenths of an eV by relaxing.", "In r²SCAN another spin lay about as low at a charge of −1. The hybrid wasn't run with that spin, so such a charge may be more stable than it seems here.", "The remaining notes are on the crystal's structure and ground state.", "The crystal lies 38 meV per atom above another structure of this formula, a measured one (COD 1541044) in space group P-3m1."]}, "run_times": {"this_property": ["Our DFT code, r²SCAN DFPT permittivity and Born charges with their ground state (3 atoms, 256 k-points, further k-points of its own for the field's response): 28 s on 4 vCPUs (AMD EPYC).", "Our DFT code, RPA@r²SCAN dielectric matrix at one q-point with its ground state (3 atoms, 16 k-points, 597 empty bands, 150 eV screening cutoff): 5 s on 4 vCPUs (AMD EPYC).", "Our DFT code, DD-RSH-CAM single point (3 atoms, 256 k-points): 17 s on 16 vCPUs (AMD EPYC).", "Our DFT code, DD-RSH-CAM's screened stand-in single point with band energies (3 atoms, 256 k-points, bands at 5 k-points): 33 s on 16 vCPUs (AMD EPYC).", "Our DFT code, r²SCAN single point, 2 runs (3 atoms): 3 s (196 k-points) and 5 s (578 k-points) on 4 vCPUs (AMD EPYC).", "Our DFT code, r²SCAN single point with band energies, 3 runs (3 atoms, 196 k-points): from 3 s (bands at 100 k-points) to 5 s (bands at 70 k-points) on 4 vCPUs (AMD EPYC), summing to 11 s.", "Our DFT code, HSE06 single point with band energies (3 atoms, 196 k-points, bands at 6 k-points): 31 s on 16 vCPUs (AMD EPYC).", "Our DFT code, r²SCAN single point with band energies (3 atoms, 256 k-points, bands at 4 k-points): 5 s on 4 vCPUs (AMD EPYC).", "Our DFT code, r²SCAN DFPT Γ-point phonons, permittivity and Born charges with their ground state (3 atoms, 256 k-points, further k-points of its own for the field's response): 29 s on 4 vCPUs (AMD EPYC).", "pydefect, finite-size charge corrections, 22 runs: 2 to 3 s each on 4 vCPUs, summing to 56 s.", "Our DFT code, DD-RSH-CAM single point of the perfect supercell for the step to the valence-band top (48 atoms, 1 k-point): 40 s on 16 vCPUs (Intel Xeon).", "Our DFT code, DD-RSH-CAM single point with band edges for the step to the valence-band top (3 atoms, 256 k-points): 25 s on 16 vCPUs (Intel Xeon).", "Its runs, timed or not, include those on the perfect crystal, and the semilocal search for the defect's structures."]}}